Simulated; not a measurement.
{"material": "amorphous Zr₀.₇Ti₀.₃O₁.₇₁N₀.₁₉ on 4H-SiC", "family": "amorphous insulators on GaN and silicon carbide", "design": {"channel": "4H-SiC", "host": "Zr", "guest": "Ti", "share": 0.3, "nitrogen": 0.1}, "what": "one cell of amorphous Zr₀.₇Ti₀.₃O₁.₇₁N₀.₁₉", "formula": "Ti10Zr24N6O59", "method": "Quenched from the melt with the learned potential PET-MAD, which also gave the vibrations, and relaxed with its cell in r²SCAN (our DFT code). The gap with vibrations is from one snapshot, so its difference from the gap at rest is noisy. A gap is at Γ. It passes over one filled level for every 20 anions, and up to as many empty ones that are spread over fewer than ten atoms. The optical permittivity is from r²SCAN in VASP.", "check_against_measurements": {"summary": "Barriers for holes were compared with 18 photoemission values from three groups, mostly of simple oxides on GaN. A change of insulator within one group's values was 0.63 eV off, against 1.03 eV for predicting no change, but among the metal oxides alone it was hardly better than predicting no change. Barriers for electrons failed the same check (1.6 eV off, no better than no change), and oxynitrides, the interface's own dipole and the other properties are unchecked.", "properties": {"barrier for holes": {"bar": "missed, with an error in a change of 0.63 eV, where 0.5 was allowed and predicting no change gives 1.03", "least_change_taken_as_resolved": "0.65 eV"}}, "failed": {"barrier for electrons": "an error in a change of 1.63 eV, against a bar of 0.50 and 1.60 for predicting no change"}}, "known_limit": "Against 12 measured cases on GaN and SiC, ten of this method's conduction edges were within about 0.8 eV, as often high as low. MgO's was about 3 eV too low, and that of an oxide of Al and Ti 1.5 eV too high. So a change in the barrier for electrons between insulators was no better than predicting none.", "caveats": ["By our own rule, a cell is partly crystallised if its cations' strongest Bragg peak is over half a perfect crystal's. Glassy ones have 0.15 to 0.4 of it, and some lie between.", "The hybrid's gaps of these glasses can miss those of real films by about 2 eV either way. Silica's is 9.9 eV against a measured 8.9 (Afanas'ev and Stesmans, 2000), and MgO's barriers on GaN are 2.3 eV for holes and 0.1 for electrons, against a measured 1.2 and 2.8 (Supardan and colleagues, 2019)."], "quench_ps": 13.8, "partly_crystallised": false, "density_g_cm3": 4.958, "optical_permittivity_zz": 5.161, "gap_ev": {"r2scan": 3.316, "hse06": 4.293, "dielectric_dependent_pbe0": 4.558, "dielectric_dependent_pbe0_with_vibrations": 4.399}, "cations": {"Ti": {"anions_around": 5.1, "median_bond_angstrom": 1.92}, "Zr": {"anions_around": 6.667, "median_bond_angstrom": 2.153}}, "largest_force_left_ev_angstrom": 0.05, "structure_from_learned_potential": {"lattice_angstrom": [[10.817, 0.0, 0.0], [0.0, 10.817, 0.0], [0.0, 0.0, 10.817]], "sites_fractional": [["O", 0.9015, 0.2034, 0.5679], ["O", 0.5121, 0.9396, 0.4838], ["O", 0.3811, 0.4052, 0.5072], ["Ti", 0.809, 0.4026, 0.2712], ["Ti", 0.3684, 0.5071, 0.3719], ["O", 0.7774, 0.6211, 0.8843], ["Zr", 0.7646, 0.0516, 0.6039], ["Ti", 0.8419, 0.7702, 0.9024], ["O", 0.6817, 0.8986, 0.6714], ["O", 0.3199, 0.3355, 0.2793], ["Zr", 0.541, 0.2889, 0.2584], ["N", 0.9354, 0.9516, 0.9058], ["O", 0.4443, 0.3465, 0.7531], ["Ti", 0.779, 0.0378, 0.9169], ["O", 0.6976, 0.8823, 0.9464], ["O", 0.6487, 0.3486, 0.4078], ["O", 0.4019, 0.6787, 0.1272], ["Zr", 0.8001, 0.5067, 0.5403], ["O", 0.8259, 0.1241, 0.7717], ["O", 0.1785, 0.0611, 0.0352], ["Zr", 0.4468, 0.5058, 0.0323], ["Zr", 0.031, 0.4661, 0.0148], ["O", 0.4197, 0.0963, 0.8263], ["O", 0.1011, 0.1568, 0.3552], ["O", 0.1262, 0.2877, 0.7855], ["O", 0.0756, 0.5569, 0.8659], ["N", 0.4169, 0.2906, 0.042], ["O", 0.1488, 0.8365, 0.1627], ["Zr", 0.943, 0.2882, 0.7572], ["O", 0.8119, 0.1251, 0.0559], ["Zr", 0.4681, 0.9893, 0.3115], ["O", 0.3283, 0.533, 0.8983], ["Ti", 0.2395, 0.6926, 0.1951], ["O", 0.4864, 0.6296, 0.71], ["Ti", 0.7387, 0.296, 0.9955], ["Zr", 0.5983, 0.6714, 0.304], ["Zr", 0.3215, 0.6783, 0.7787], ["Zr", 0.2585, 0.7644, 0.4802], ["O", 0.1573, 0.8502, 0.9164], ["Zr", 0.0616, 0.9059, 0.7466], ["O", 0.3825, 0.8162, 0.6255], ["O", 0.6948, 0.7614, 0.4397], ["Zr", 0.2585, 0.2238, 0.121], ["Zr", 0.5387, 0.2987, 0.5673], ["Zr", 0.8094, 0.0777, 0.245], ["Zr", 0.2603, 0.3617, 0.6866], ["O", 0.6919, 0.6888, 0.1314], ["O", 0.1603, 0.5807, 0.1114], ["O", 0.2245, 0.5423, 0.6591], ["O", 0.5922, 0.1329, 0.6232], ["O", 0.9255, 0.4197, 0.4143], ["O", 0.7061, 0.6375, 0.6432], ["N", 0.6966, 0.3423, 0.1575], ["O", 0.9339, 0.9422, 0.6115], ["O", 0.4654, 0.6497, 0.4399], ["O", 0.1443, 0.3146, 0.5259], ["Zr", 0.8895, 0.8201, 0.4642], ["Ti", 0.9938, 0.2676, 0.4465], ["O", 0.6409, 0.1673, 0.9132], ["O", 0.16, 0.7592, 0.6639], ["Zr", 0.1488, 0.9712, 0.3036], ["O", 0.6031, 0.3997, 0.9261], ["N", 0.883, 0.3524, 0.9282], ["O", 0.4697, 0.1831, 0.4045], ["O", 0.5619, 0.845, 0.2344], ["O", 0.12, 0.3233, 0.0775], ["O", 0.929, 0.6562, 0.5346], ["O", 0.896, 0.7745, 0.2859], ["O", 0.6688, 0.4047, 0.6526], ["O", 0.3475, 0.2038, 0.6064], ["O", 0.7517, 0.5583, 0.3309], ["O", 0.5498, 0.6303, 0.9484], ["O", 0.9469, 0.7502, 0.7711], ["O", 0.23, 0.9932, 0.7371], ["O", 0.4957, 0.4934, 0.2437], ["O", 0.3048, 0.0903, 0.2552], ["O", 0.9357, 0.7483, 0.0445], ["Ti", 0.0494, 0.9241, 0.0375], ["Zr", 0.3928, 0.0219, 0.6273], ["O", 0.7995, 0.9986, 0.4175], ["O", 0.9807, 0.9954, 0.1939], ["O", 0.8757, 0.2335, 0.3022], ["N", 0.2366, 0.6123, 0.3601], ["Zr", 0.5757, 0.7702, 0.5883], ["O", 0.9094, 0.501, 0.1611], ["Zr", 0.0364, 0.5986, 0.6932], ["Zr", 0.5353, 0.8068, 0.0394], ["Zr", 0.6339, 0.542, 0.7938], ["Ti", 0.8519, 0.6674, 0.174], ["N", 0.9243, 0.4477, 0.6659], ["O", 0.4053, 0.813, 0.885], ["O", 0.3149, 0.8501, 0.3232], ["O", 0.6157, 0.1041, 0.2378], ["Ti", 0.4909, 0.2438, 0.8879], ["O", 0.4336, 0.9618, 0.0685], ["O", 0.2727, 0.0206, 0.4811], ["Zr", 0.2759, 0.2121, 0.4263], ["Zr", 0.3109, 0.9731, 0.9245], ["O", 0.0893, 0.8494, 0.4318]]}, "structure_after_r2scan": {"lattice_angstrom": [[10.586, -0.299, 0.198], [-0.299, 10.784, -0.202], [0.198, -0.202, 10.859]], "sites_fractional": [["O", 0.8796, 0.2129, 0.5562], ["O", 0.4781, 0.9189, 0.474], ["O", 0.3857, 0.4111, 0.5229], ["Ti", 0.86, 0.4185, 0.2495], ["Ti", 0.3457, 0.5002, 0.3858], ["O", 0.7487, 0.6272, 0.8715], ["Zr", 0.763, 0.0468, 0.6], ["Ti", 0.8313, 0.7707, 0.8891], ["O", 0.6727, 0.894, 0.6669], ["O", 0.2815, 0.3397, 0.3049], ["Zr", 0.5663, 0.3043, 0.269], ["N", 0.9419, 0.9563, 0.9003], ["O", 0.4603, 0.353, 0.7644], ["Ti", 0.7844, 0.0405, 0.9174], ["O", 0.6955, 0.8824, 0.9459], ["O", 0.6543, 0.3655, 0.4241], ["O", 0.4167, 0.6757, 0.1618], ["Zr", 0.7907, 0.495, 0.5312], ["O", 0.825, 0.1256, 0.7699], ["O", 0.1925, 0.0487, 0.0532], ["Zr", 0.3891, 0.5038, 0.0477], ["Zr", 0.0774, 0.4573, 0.9666], ["O", 0.4329, 0.0942, 0.8371], ["O", 0.0926, 0.1401, 0.3669], ["O", 0.1203, 0.3263, 0.8024], ["O", 0.0941, 0.6049, 0.8498], ["N", 0.4167, 0.2973, 0.0571], ["O", 0.1374, 0.8131, 0.1522], ["Zr", 0.9421, 0.2959, 0.741], ["O", 0.8272, 0.1294, 0.0543], ["Zr", 0.4741, 0.9917, 0.2981], ["O", 0.2932, 0.4932, 0.8817], ["Ti", 0.2431, 0.6952, 0.2106], ["O", 0.4609, 0.6233, 0.7231], ["Ti", 0.7561, 0.2989, 0.9971], ["Zr", 0.5965, 0.6707, 0.301], ["Zr", 0.2866, 0.6864, 0.7894], ["Zr", 0.2845, 0.7972, 0.4806], ["O", 0.1617, 0.8446, 0.9016], ["Zr", 0.0609, 0.9173, 0.7369], ["O", 0.3825, 0.8262, 0.6597], ["O", 0.691, 0.7509, 0.4416], ["Zr", 0.2521, 0.2244, 0.14], ["Zr", 0.5366, 0.2939, 0.5731], ["Zr", 0.8184, 0.0784, 0.2417], ["Zr", 0.2762, 0.3865, 0.7042], ["O", 0.6867, 0.678, 0.124], ["O", 0.2115, 0.5636, 0.0977], ["O", 0.2207, 0.5505, 0.6488], ["O", 0.5847, 0.124, 0.6163], ["O", 0.9405, 0.426, 0.4064], ["O", 0.6813, 0.6166, 0.6337], ["N", 0.7218, 0.3477, 0.1614], ["O", 0.9347, 0.9497, 0.6038], ["O", 0.4505, 0.6642, 0.4469], ["O", 0.1338, 0.3034, 0.5453], ["Zr", 0.8907, 0.8193, 0.4545], ["Ti", 0.9945, 0.269, 0.4436], ["O", 0.6425, 0.1592, 0.9363], ["O", 0.1577, 0.7736, 0.6438], ["Zr", 0.1435, 0.9626, 0.2847], ["O", 0.6305, 0.3839, 0.9198], ["N", 0.9006, 0.3625, 0.9177], ["O", 0.4687, 0.1904, 0.405], ["O", 0.5796, 0.848, 0.2361], ["O", 0.129, 0.3213, 0.0723], ["O", 0.9179, 0.6559, 0.5242], ["O", 0.8864, 0.7795, 0.2713], ["O", 0.6775, 0.3888, 0.6605], ["O", 0.3451, 0.208, 0.6219], ["O", 0.7693, 0.5573, 0.3048], ["O", 0.5176, 0.602, 0.9589], ["O", 0.9361, 0.7563, 0.7541], ["O", 0.2303, 0.0102, 0.7549], ["O", 0.4874, 0.486, 0.2674], ["O", 0.3045, 0.0902, 0.2684], ["O", 0.9295, 0.7519, 0.0252], ["Ti", 0.0449, 0.9042, 0.0274], ["Zr", 0.3968, 0.0258, 0.6416], ["O", 0.7994, 0.9963, 0.4127], ["O", 0.9803, 0.9886, 0.1788], ["O", 0.8957, 0.2391, 0.2876], ["N", 0.2287, 0.6227, 0.3661], ["Zr", 0.5628, 0.753, 0.5951], ["O", 0.9492, 0.5155, 0.1351], ["Zr", 0.0315, 0.6093, 0.6707], ["Zr", 0.5378, 0.7938, 0.0454], ["Zr", 0.605, 0.525, 0.7907], ["Ti", 0.8522, 0.6638, 0.1602], ["N", 0.9198, 0.4538, 0.6582], ["O", 0.3977, 0.7969, 0.9116], ["O", 0.3111, 0.8551, 0.3011], ["O", 0.6266, 0.1127, 0.2415], ["Ti", 0.505, 0.2487, 0.9034], ["O", 0.4431, 0.9555, 0.0851], ["O", 0.2637, 0.0082, 0.5021], ["Zr", 0.2695, 0.198, 0.4451], ["Zr", 0.3229, 0.9687, 0.9368], ["O", 0.0851, 0.8494, 0.416]]}, "run_times": ["r²SCAN and HSE06 on the channel's crystal in our DFT code (8 atoms): 8 s on 16 vCPUs (Intel Xeon).", "melt, quench and vibrations of the glass with PET-MAD, 6 runs (99 atoms): 1,753 to 3,005 s each on 4 vCPUs (AMD EPYC).", "r²SCAN relaxation of the glass in our DFT code, 6 runs (99 atoms): 328 to 1,678 s each on 16 vCPUs (Intel Xeon).", "levels of the glass in our DFT code, once with HSE06 and twice with dielectric-dependent PBE0, 6 runs (99 atoms): 212 to 726 s each on 16 vCPUs (AMD EPYC, Intel Xeon).", "melt and quench of the insulator on the channel with PET-MAD, 10 runs (275 atoms): 1,166 to 2,054 s each on 16 vCPUs (AMD EPYC, Intel Xeon).", "r²SCAN relaxation of the stack in our DFT code, 10 runs (371 atoms): 227 to 469 s each on 16 vCPUs (AMD EPYC, Intel Xeon)."]}